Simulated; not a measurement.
{"formula": "MgS", "space_group": "R3m", "property": "infrared spectrum", "method": {"name": "r²SCAN, from the harmonic vibrations at Γ and the Born charges", "program": "our DFT code", "known_error": "In our tests of r²SCAN on 200 measured infrared and Raman lines of 41 crystals, half of the frequencies were within 1.6% and nine in ten within 7%, soft ones worst, but no intensity was compared with a measurement."}, "notes": ["By symmetry, the optical modes are 11A1 + 11E, seen in both Raman and infrared spectra.", "Only a few kinds of bond are examined in naming a mode's motion, so it may also stretch others.", "The lines are at their harmonic, transverse frequencies. Stability away from Γ wasn't calculated. Intensities are areas, averaged over directions and for a mole of the formula as it's written. A relative one has the largest as 100. Brackets give the direction of the field that is absorbed. Only the main shares of the kinetic energy are given.", "The remaining notes are on the crystal's structure and ground state.", "The gap in r²SCAN is typically 20 to 30% too narrow, by our tests."], "structure": {"cell": {"a": 4.011, "c": 58.633}, "sites": [["Mg", "3a", 0, 0, 0], ["Mg", "3a", 0, 0, 0.111], ["Mg", "3a", 0, 0, 0.222], ["Mg", "3a", 0, 0, 0.389], ["Mg", "3a", 0, 0, 0.611], ["Mg", "3a", 0, 0, 0.8334], ["S", "3a", 0, 0, 0.0419], ["S", "3a", 0, 0, 0.1529], ["S", "3a", 0, 0, 0.2639], ["S", "3a", 0, 0, 0.4308], ["S", "3a", 0, 0, 0.6529], ["S", "3a", 0, 0, 0.8751]], "relaxed_in": "r²SCAN", "starting_structure": "a calculated one from the Alexandria database"}, "values": {"infrared_active_lines": 22, "strongest_line_cm-1": 338, "its_intensity_km_per_mol": 378, "total_intensity_km_per_mol": 760, "highest_polar_longitudinal_frequency_cm-1": 434, "lines": [{"frequency_cm-1": 48, "symmetry": "E (⊥ c)", "relative_intensity": 0, "raman_active": true, "kinetic_energy": "S 56%, Mg 44%"}, {"frequency_cm-1": 48, "symmetry": "E (⊥ c)", "relative_intensity": 0, "raman_active": true, "kinetic_energy": "S 57%, Mg 43%"}, {"frequency_cm-1": 78, "symmetry": "E (⊥ c)", "relative_intensity": 0, "raman_active": true, "kinetic_energy": "S 56%, Mg 44%"}, {"frequency_cm-1": 80, "symmetry": "E (⊥ c)", "relative_intensity": 0, "raman_active": true, "kinetic_energy": "S 56%, Mg 44%"}, {"frequency_cm-1": 89, "symmetry": "E (⊥ c)", "relative_intensity": 0, "raman_active": true, "kinetic_energy": "S 55%, Mg 45%"}, {"frequency_cm-1": 117, "symmetry": "A1 (∥ c)", "relative_intensity": 0, "raman_active": true, "kinetic_energy": "S 58%, Mg 42%"}, {"frequency_cm-1": 118, "symmetry": "A1 (∥ c)", "relative_intensity": 0, "raman_active": true, "kinetic_energy": "S 58%, Mg 42%"}, {"frequency_cm-1": 218, "symmetry": "A1 (∥ c)", "relative_intensity": 0, "raman_active": true, "kinetic_energy": "S 61%, Mg 39%"}, {"frequency_cm-1": 220, "symmetry": "A1 (∥ c)", "relative_intensity": 0, "raman_active": true, "kinetic_energy": "S 61%, Mg 39%"}, {"frequency_cm-1": 281, "symmetry": "A1 (∥ c)", "relative_intensity": 0, "raman_active": true, "kinetic_energy": "S 78%, Mg 22%"}, {"frequency_cm-1": 330, "symmetry": "A1 (∥ c)", "relative_intensity": 59, "raman_active": true, "kinetic_energy": "Mg 59%, S 41%", "motion": "stretches Mg–S"}, {"frequency_cm-1": 332, "symmetry": "E (⊥ c)", "relative_intensity": 1, "raman_active": true, "kinetic_energy": "Mg 55%, S 45%", "motion": "stretches Mg–S"}, {"frequency_cm-1": 333, "symmetry": "E (⊥ c)", "relative_intensity": 5, "raman_active": true, "kinetic_energy": "Mg 56%, S 44%", "motion": "stretches Mg–S"}, {"frequency_cm-1": 333, "symmetry": "E (⊥ c)", "relative_intensity": 0, "raman_active": true, "kinetic_energy": "Mg 56%, S 44%", "motion": "stretches Mg–S"}, {"frequency_cm-1": 335, "symmetry": "E (⊥ c)", "relative_intensity": 25, "raman_active": true, "kinetic_energy": "Mg 56%, S 44%", "motion": "stretches Mg–S"}, {"frequency_cm-1": 337, "symmetry": "E (⊥ c)", "relative_intensity": 2, "raman_active": true, "kinetic_energy": "Mg 57%, S 43%", "motion": "stretches Mg–S"}, {"frequency_cm-1": 338, "symmetry": "E (⊥ c)", "relative_intensity": 100, "raman_active": true, "kinetic_energy": "Mg 57%, S 43%", "motion": "stretches Mg–S"}, {"frequency_cm-1": 341, "symmetry": "A1 (∥ c)", "relative_intensity": 9, "raman_active": true, "kinetic_energy": "Mg 75%, S 25%", "motion": "stretches Mg–S"}, {"frequency_cm-1": 378, "symmetry": "A1 (∥ c)", "relative_intensity": 0, "raman_active": true, "kinetic_energy": "Mg 61%, S 39%", "motion": "stretches Mg–S"}, {"frequency_cm-1": 380, "symmetry": "A1 (∥ c)", "relative_intensity": 0, "raman_active": true, "kinetic_energy": "Mg 62%, S 38%", "motion": "stretches Mg–S"}, {"frequency_cm-1": 417, "symmetry": "A1 (∥ c)", "relative_intensity": 0, "raman_active": true, "kinetic_energy": "Mg 58%, S 42%", "motion": "stretches Mg–S"}, {"frequency_cm-1": 418, "symmetry": "A1 (∥ c)", "relative_intensity": 0, "raman_active": true, "kinetic_energy": "Mg 58%, S 42%", "motion": "stretches Mg–S"}]}, "measured": ["Measured on MgS (NaCl type, Fm-3m): zone-centre LO phonon 430 cm⁻¹."], "ground_state": {"method": "r²SCAN", "program": "our DFT code", "energy_above_hull_meV_per_atom": 29, "magnetic_order": "none"}, "repeats": [{"of": "the infrared spectrum", "report": ["The force constants were calculated again, by displacements in VASP with r²SCAN, on the first calculation's structure, with no atom relaxed again. The highest mode lies at 418 cm⁻¹. The line at 338 cm⁻¹ moves to 338. The strengths rest on Born charges from finite fields in VASP with r²SCAN. The strongest line, at 338 cm⁻¹ and of symmetry E, has 386 km/mol for each formula unit. All the infrared modes together have 762, or 16.80 km/mol for each Å³. The strongest has 51% of the whole spectrum's strength."]}], "notes_on_the_results": {"notes": ["The Born charges, as means over directions and each element's atoms, are 1.90 for Mg and −1.90 for S.", "The remaining notes are on the crystal's structure and ground state.", "The crystal lies 29 meV per atom above another structure of this formula, a measured one (COD 9008672) in space group Fm-3m."]}, "run_times": {"this_property": ["Our DFT code, r²SCAN DFPT Γ-point phonons, permittivity and Born charges with their ground state (12 atoms, 49 k-points, further k-points of its own for the field's response): 16 s on 16 vCPUs (AMD EPYC)."]}}